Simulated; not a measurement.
{"formula": "As2O5", "space_group": "P4_12_12", "property": "point defect", "of": {"defect": "Sb on As's site", "site": ["As", "4a", 0.0978, 0.0978, 0]}, "method": {"name": "HSE06 supercell at one k-point, with the atoms held where r²SCAN left them after a search in PBEsol, and corrected for its size", "program": "VASP 6.6.1, with our DFT code for the band gap and the permittivities, and pydefect 0.10.1 for the correction"}, "notes": ["An electron that might trap itself beside it wasn't sought.", "The remaining notes are on the crystal's structure and ground state.", "A measured crystal that otherwise matches it is reported with a distortion to a lower symmetry, which the calculated one lacks.", "The gap in r²SCAN is typically 20 to 30% too narrow, by our tests."], "caution": "Some of these results are doubtful; see the notes after them.", "structure": {"cell": {"a": 8.609, "c": 4.634}, "sites": [["As", "4a", 0.0978, 0.0978, 0], ["As", "4a", 0.7159, 0.7159, 0], ["O", "4a", 0.4444, 0.4444, 0], ["O", "8b", 0.0244, 0.7552, 0.6742], ["O", "8b", 0.1554, 0.264, 0.7692]], "relaxed_in": "r²SCAN", "starting_structure": "a measured one from the Crystallography Open Database"}, "values": {"stable_charges": null, "transition_levels": null}, "ground_state": {"method": "r²SCAN", "program": "our DFT code", "energy_above_hull_meV_per_atom": 0, "magnetic_order": "none"}, "notes_on_the_results": {"notes": ["Charges from +2 to −2 were calculated, in a supercell of 84 atoms whose images lie 9.8 Å apart. There, at one mean-value k-point, away from Γ, VASP relaxed 17 defect structures with PBEsol, and then, with r²SCAN, the best at each charge that the defect held. A relaxation stops, often at its first step in the second functional, once it is predicted to gain under 4 meV more in the first or 8 meV in the second, and that gain is counted. One that runs out of steps may have up to 50 meV left. The size correction (after Kumagai and Oba) uses a static permittivity of 8.1 to 10.7 by axis. Of two sites it is on the one that is lowest at a charge of 0, by 1.09 eV in PBEsol. Its other charges were started only there, and on another site its levels may differ.", "VASP then ran HSE06 on two of the defect's structures and on the perfect cell, with the atoms held. Those are the states that were stable in r²SCAN or might become so, and the hybrid hasn't tested any other charge. The valence-band top is the perfect cell's highest level, moved by r²SCAN's step from its k-point to the true top, and the gap of 3.7 eV is HSE06's by our DFT code.", "Its levels in HSE06 aren't settled, since the study in r²SCAN, with self-interaction taken out, traps a hole on it, and the hybrid binds it less than that study does, and by under 0.6 eV if at all, on a structure from that study.", "Counting from the valence-band top, the study from r²SCAN's energies, in the same gap, has (+1/0) at 0.86 eV. That study's energy at a charge of +1 isn't plain r²SCAN's, whose self-interaction tends to spread a carrier. The trapped hole's energy is taken from its orbital, as calculated in the same structure without that carrier. Not all of that study's levels are settled.", "These further numbers aren't settled. By HSE06's own states, at +1 and 0, (+1/0) lies 0.52 eV above the valence-band top."], "on_the_method": {"known_error": "This sort of defect wasn't checked systematically, but donors' levels deeper than 0.1 eV were 0.3 eV from measured ones on average, and anion vacancies' 0.5 eV."}}, "run_times": {"this_property": ["Our DFT code, r²SCAN single point (28 atoms, 24 k-points): 13 s on 4 vCPUs (AMD EPYC).", "Our DFT code, HSE06 single point (28 atoms, 45 k-points): 75 s on 16 vCPUs (AMD EPYC).", "Our DFT code, r²SCAN single point with band energies (28 atoms, 64 k-points, bands at 4 k-points): 26 s on 4 vCPUs (AMD EPYC).", "Our DFT code, r²SCAN DFPT Γ-point phonons, permittivity and Born charges with their ground state (28 atoms, 54 k-points, further k-points of its own for the field's response): 1.9 min on 16 vCPUs (AMD EPYC).", "pydefect, finite-size charge corrections, 20 runs: 2 to 5 s each on 4 vCPUs, summing to 52 s.", "Its runs, timed or not, include those on the perfect crystal, and the semilocal search for the defect's structures."]}}